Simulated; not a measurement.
{"series": "Added H atoms in amorphous In–Y oxide (In:Y = 5:1)", "what_changes": "the site", "about": "These values are gathered from the members' own records, and the series may have further members that aren't given here. A pair of members is compared in the methods that have both. The methods disagree on it if two put it in opposite orders, each by more than any stated margin, and it's otherwise too close to tell if one is within that margin. Signs are counted likewise. A percentage is null where the mean size is within the margin. Agreement between methods doesn't show that they're right.", "quantities": [{"quantity": "the level (+1/−1) from the conduction edge, in eV", "methods_and_checks": ["Plane-wave PAW DFT, in periodic amorphous cells of 52 to 72 metal atoms that a learned potential quenched and r²SCAN relaxed. r²SCAN found the structures, and the hybrids are single points there. DD-PBE0 has 1/ε∞ of exact exchange, and HISS is a double range-separated hybrid. \"HSE06, relaxed\" is no single point, but has each structure converged again in HSE06. At each charge DFT relaxed starting structures about the site, and for a full shell that stayed there a learned potential proposed more. The lowest form at the site was taken, which needn't be the lowest in the cell. Where hops were searched, it then settled, step by step, into any lower minimum that it reaches with its electrons kept, either over less than 0.2 eV or, if that minimum is no hop away, by a way no higher than its lowest hop. Values are for the settled form unless they say otherwise. H was searched throughout one sphere, of radius 3.5 Å about an O, so its forms lie at different places. At +1 it's a hydroxyl. At −1 it was searched as H⁻ on metal, and separately as a hydroxyl beside two electrons that metals trap within 4.2 Å of the H, and a level takes the lower of those in each method unless it says otherwise. That second search mostly began by drawing two metals together as the O between them made way, or by making room for a lone pair on any Sn, Sb or Ge. It had no learned potential, hops or settling, so how fast its form arises is unknown, and charge 0 wasn't started from it. A formation energy has the Fermi level at the conduction edge, counts O from ½O₂ and H from ½H₂ at rest, and has Kumagai and Oba's correction for a charge's images. A level (q/q′) is the Fermi level at which those charges tie. Levels are counted from the same method's conduction edge in the perfect cell, with its atoms at rest, so a negative one is in the gap and a positive one in the band. A site that has no such form, as one that traps nothing, has no value. A random sample of defects was repeated, across some tens of amorphous oxides of In or Sn with various other cations. From each method's conduction edge, 136 levels lay on average 0.53 eV higher in r²SCAN than in the RPA with G₀W₀'s edge, and 0.38 higher in HSE06 (20 and 14% of G₀W₀'s gap). DD-PBE0's and HISS's differed from the RPA's by 2 and 4% of it (root mean squares), though their gaps are 19 and 23% wider. None of those was a one-electron level, or that of a hydroxyl's own search. Shallow forms may ionise in a larger cell. Nothing that this method gives for defects in this film has been checked against measurements. Against six measured amorphous oxides with Sn or Mg, HSE06's gaps were on average 31% too narrow, and HISS's and DD-PBE0's 12 and 15% off (root mean squares). What follows is of the same method in oxides of In, Ga and Zn alone. We found no measured thermodynamic level or formation energy of this defect in an amorphous film, so those and their trends with composition are unchecked. r²SCAN and HSE06 make H a shallow donor in crystalline ZnO, In₂O₃ and β-Ga₂O₃, as H or muonium is observed to be, while DD-PBE0 and HISS put its (+1/−1) level 0.3 eV under β-Ga₂O₃'s conduction edge. In dense amorphous InGaZnO₄ each method makes the lowest H⁺ stabler than the lowest H⁻ up to the conduction edge, in all eight cells, and in HSE06 no neutral atom was stable at any of 58 sites, as measured carriers and muons imply. A hydroxyl beside two trapped electrons, which was searched after that check, is stabler than the cell's lowest H⁺ at the edge in one of them in DD-PBE0 and HISS, and in none in r²SCAN or HSE06. With no bar set, H⁻'s filled level there (at the 50 or so sites where it stood out from the valence band) was on average 27% shallower in HSE06 than a measured state that grows with H but may be OH's, and 3 to 6% deeper in HISS and DD-PBE0. Five of hydrogen's harmonic wavenumbers in crystalline ZnO and In₂O₃ were 5.3% from measured ones in r²SCAN (root mean square, with the stretches' anharmonicity taken out), which just misses our bar of 5%. HSE06's gap of amorphous InGaZnO₄ is 21% under measured ones, and DD-PBE0's and HISS's are 8 to 9% over."], "members": [{"member": "cell 1, site 140", "r²SCAN": 0.71, "HSE06": 0.66, "DD-PBE0": 0.36, "HISS": 0.5, "HSE06, relaxed": 0.62}, {"member": "cell 1, site 65", "r²SCAN": 0.69, "HSE06": 0.56, "DD-PBE0": 0.25, "HSE06, relaxed": 0.51}, {"member": "cell 2, site 68", "r²SCAN": 0.78, "HSE06": 0.68, "DD-PBE0": 0.38, "HISS": 0.48, "HSE06, relaxed": 0.65}, {"member": "cell 2, site 88", "note": "Its trapped form is shallow in r²SCAN.", "r²SCAN": 0.86, "HSE06": 0.66, "DD-PBE0": 0.36, "HISS": 0.35, "HSE06, relaxed": 0.62}, {"member": "cell 3, site 62", "note": "Its trapped form is shallow in r²SCAN.", "r²SCAN": 0.69, "HSE06": 0.6, "DD-PBE0": 0.3, "HISS": 0.44, "HSE06, relaxed": 0.56}, {"member": "cell 3, site 71", "note": "Its trapped form is shallow in r²SCAN.", "r²SCAN": 0.79, "HSE06": 0.77, "DD-PBE0": 0.47, "HISS": 0.65, "HSE06, relaxed": 0.74}, {"member": "cell 4, site 79", "r²SCAN": 0.73, "HSE06": 0.62, "DD-PBE0": 0.32, "HISS": 0.44, "HSE06, relaxed": 0.58}, {"member": "cell 4, site 81", "note": "Its trapped form is shallow in r²SCAN.", "r²SCAN": 0.55, "HSE06": 0.4, "DD-PBE0": 0.1, "HISS": 0.14, "HSE06, relaxed": 0.35}, {"member": "cell 5, site 119", "r²SCAN": 0.76, "HSE06": 0.61, "HSE06, relaxed": 0.59}, {"member": "cell 5, site 71", "note": "Its trapped form is shallow in r²SCAN.", "r²SCAN": 0.79, "HSE06": 0.56, "DD-PBE0": 0.26, "HISS": 0.23, "HSE06, relaxed": 0.53}, {"member": "cell 6, site 131", "note": "Its trapped form is shallow in r²SCAN.", "r²SCAN": 1.17, "HSE06": 1.01, "DD-PBE0": 0.71, "HISS": 0.77, "HSE06, relaxed": 0.97}, {"member": "cell 6, site 79", "r²SCAN": 0.46, "HSE06": 0.36, "DD-PBE0": 0.05, "HISS": -0.01, "HSE06, relaxed": 0.33}]}, {"quantity": "the level (+1/−1) from the conduction edge once each charge has made the most downhill of its lowest few hops, if any, in eV", "methods_and_checks": ["Plane-wave PAW DFT, in periodic amorphous cells of 52 to 72 metal atoms that a learned potential quenched and r²SCAN relaxed. r²SCAN found the structures, and the hybrids are single points there. DD-PBE0 has 1/ε∞ of exact exchange, and HISS is a double range-separated hybrid. \"HSE06, relaxed\" is no single point, but has each structure converged again in HSE06. At each charge DFT relaxed starting structures about the site, and for a full shell that stayed there a learned potential proposed more. The lowest form at the site was taken, which needn't be the lowest in the cell. Where hops were searched, it then settled, step by step, into any lower minimum that it reaches with its electrons kept, either over less than 0.2 eV or, if that minimum is no hop away, by a way no higher than its lowest hop. Values are for the settled form unless they say otherwise. H was searched throughout one sphere, of radius 3.5 Å about an O, so its forms lie at different places. At +1 it's a hydroxyl. At −1 it was searched as H⁻ on metal, and separately as a hydroxyl beside two electrons that metals trap within 4.2 Å of the H, and a level takes the lower of those in each method unless it says otherwise. That second search mostly began by drawing two metals together as the O between them made way, or by making room for a lone pair on any Sn, Sb or Ge. It had no learned potential, hops or settling, so how fast its form arises is unknown, and charge 0 wasn't started from it. A formation energy has the Fermi level at the conduction edge, counts O from ½O₂ and H from ½H₂ at rest, and has Kumagai and Oba's correction for a charge's images. A level (q/q′) is the Fermi level at which those charges tie. Levels are counted from the same method's conduction edge in the perfect cell, with its atoms at rest, so a negative one is in the gap and a positive one in the band. A site that has no such form, as one that traps nothing, has no value. A random sample of defects was repeated, across some tens of amorphous oxides of In or Sn with various other cations. From each method's conduction edge, 136 levels lay on average 0.53 eV higher in r²SCAN than in the RPA with G₀W₀'s edge, and 0.38 higher in HSE06 (20 and 14% of G₀W₀'s gap). DD-PBE0's and HISS's differed from the RPA's by 2 and 4% of it (root mean squares), though their gaps are 19 and 23% wider. None of those was a one-electron level, or that of a hydroxyl's own search. Shallow forms may ionise in a larger cell. Nothing that this method gives for defects in this film has been checked against measurements. Against six measured amorphous oxides with Sn or Mg, HSE06's gaps were on average 31% too narrow, and HISS's and DD-PBE0's 12 and 15% off (root mean squares). What follows is of the same method in oxides of In, Ga and Zn alone. We found no measured thermodynamic level or formation energy of this defect in an amorphous film, so those and their trends with composition are unchecked. r²SCAN and HSE06 make H a shallow donor in crystalline ZnO, In₂O₃ and β-Ga₂O₃, as H or muonium is observed to be, while DD-PBE0 and HISS put its (+1/−1) level 0.3 eV under β-Ga₂O₃'s conduction edge. In dense amorphous InGaZnO₄ each method makes the lowest H⁺ stabler than the lowest H⁻ up to the conduction edge, in all eight cells, and in HSE06 no neutral atom was stable at any of 58 sites, as measured carriers and muons imply. A hydroxyl beside two trapped electrons, which was searched after that check, is stabler than the cell's lowest H⁺ at the edge in one of them in DD-PBE0 and HISS, and in none in r²SCAN or HSE06. With no bar set, H⁻'s filled level there (at the 50 or so sites where it stood out from the valence band) was on average 27% shallower in HSE06 than a measured state that grows with H but may be OH's, and 3 to 6% deeper in HISS and DD-PBE0. Five of hydrogen's harmonic wavenumbers in crystalline ZnO and In₂O₃ were 5.3% from measured ones in r²SCAN (root mean square, with the stretches' anharmonicity taken out), which just misses our bar of 5%. HSE06's gap of amorphous InGaZnO₄ is 21% under measured ones, and DD-PBE0's and HISS's are 8 to 9% over."], "members": [{"member": "cell 1, site 140", "r²SCAN": 0.71, "HSE06": 0.66, "DD-PBE0": 0.36, "HISS": 0.5, "HSE06, relaxed": 0.62}, {"member": "cell 1, site 65", "r²SCAN": 0.69, "HSE06": 0.56, "DD-PBE0": 0.25, "HSE06, relaxed": 0.51}, {"member": "cell 2, site 68", "r²SCAN": 0.84, "HSE06": 0.73, "DD-PBE0": 0.42, "HISS": 0.51, "HSE06, relaxed": 0.69}, {"member": "cell 2, site 88", "note": "Its trapped form is shallow in r²SCAN.", "r²SCAN": 0.86, "HSE06": 0.66, "DD-PBE0": 0.36, "HISS": 0.35, "HSE06, relaxed": 0.62}, {"member": "cell 3, site 62", "note": "Its trapped form is shallow in r²SCAN.", "r²SCAN": 0.69, "HSE06": 0.6, "DD-PBE0": 0.3, "HISS": 0.44, "HSE06, relaxed": 0.56}, {"member": "cell 3, site 71", "note": "Its trapped form is shallow in r²SCAN.", "r²SCAN": 0.79, "HSE06": 0.77, "DD-PBE0": 0.47, "HISS": 0.65, "HSE06, relaxed": 0.74}, {"member": "cell 4, site 79", "r²SCAN": 0.73, "HSE06": 0.62, "DD-PBE0": 0.32, "HISS": 0.44, "HSE06, relaxed": 0.58}, {"member": "cell 4, site 81", "note": "Its trapped form is shallow in r²SCAN.", "r²SCAN": 0.55, "HSE06": 0.4, "DD-PBE0": 0.1, "HISS": 0.14, "HSE06, relaxed": 0.35}, {"member": "cell 5, site 119", "r²SCAN": 0.76, "HSE06": 0.61, "HSE06, relaxed": 0.59}, {"member": "cell 5, site 71", "note": "Its trapped form is shallow in r²SCAN.", "r²SCAN": 0.79, "HSE06": 0.56, "DD-PBE0": 0.26, "HISS": 0.23, "HSE06, relaxed": 0.53}, {"member": "cell 6, site 131", "note": "Its trapped form is shallow in r²SCAN.", "r²SCAN": 1.17, "HSE06": 1.01, "DD-PBE0": 0.71, "HISS": 0.77, "HSE06, relaxed": 0.97}, {"member": "cell 6, site 79", "r²SCAN": 0.46, "HSE06": 0.36, "DD-PBE0": 0.05, "HISS": -0.01, "HSE06, relaxed": 0.33}]}, {"quantity": "the formation energy at charge +1, in eV", "methods_and_checks": ["Plane-wave PAW DFT, in periodic amorphous cells of 52 to 72 metal atoms that a learned potential quenched and r²SCAN relaxed. r²SCAN found the structures, and the hybrids are single points there. DD-PBE0 has 1/ε∞ of exact exchange, and HISS is a double range-separated hybrid. \"HSE06, relaxed\" is no single point, but has each structure converged again in HSE06. At each charge DFT relaxed starting structures about the site, and for a full shell that stayed there a learned potential proposed more. The lowest form at the site was taken, which needn't be the lowest in the cell. Where hops were searched, it then settled, step by step, into any lower minimum that it reaches with its electrons kept, either over less than 0.2 eV or, if that minimum is no hop away, by a way no higher than its lowest hop. Values are for the settled form unless they say otherwise. H was searched throughout one sphere, of radius 3.5 Å about an O, so its forms lie at different places. At +1 it's a hydroxyl. At −1 it was searched as H⁻ on metal, and separately as a hydroxyl beside two electrons that metals trap within 4.2 Å of the H, and a level takes the lower of those in each method unless it says otherwise. That second search mostly began by drawing two metals together as the O between them made way, or by making room for a lone pair on any Sn, Sb or Ge. It had no learned potential, hops or settling, so how fast its form arises is unknown, and charge 0 wasn't started from it. A formation energy has the Fermi level at the conduction edge, counts O from ½O₂ and H from ½H₂ at rest, and has Kumagai and Oba's correction for a charge's images. A level (q/q′) is the Fermi level at which those charges tie. Levels are counted from the same method's conduction edge in the perfect cell, with its atoms at rest, so a negative one is in the gap and a positive one in the band. A site that has no such form, as one that traps nothing, has no value. A random sample of defects was repeated, across some tens of amorphous oxides of In or Sn with various other cations. From each method's conduction edge, 136 levels lay on average 0.53 eV higher in r²SCAN than in the RPA with G₀W₀'s edge, and 0.38 higher in HSE06 (20 and 14% of G₀W₀'s gap). DD-PBE0's and HISS's differed from the RPA's by 2 and 4% of it (root mean squares), though their gaps are 19 and 23% wider. None of those was a one-electron level, or that of a hydroxyl's own search. Shallow forms may ionise in a larger cell. Nothing that this method gives for defects in this film has been checked against measurements. Against six measured amorphous oxides with Sn or Mg, HSE06's gaps were on average 31% too narrow, and HISS's and DD-PBE0's 12 and 15% off (root mean squares). What follows is of the same method in oxides of In, Ga and Zn alone. We found no measured thermodynamic level or formation energy of this defect in an amorphous film, so those and their trends with composition are unchecked. r²SCAN and HSE06 make H a shallow donor in crystalline ZnO, In₂O₃ and β-Ga₂O₃, as H or muonium is observed to be, while DD-PBE0 and HISS put its (+1/−1) level 0.3 eV under β-Ga₂O₃'s conduction edge. In dense amorphous InGaZnO₄ each method makes the lowest H⁺ stabler than the lowest H⁻ up to the conduction edge, in all eight cells, and in HSE06 no neutral atom was stable at any of 58 sites, as measured carriers and muons imply. A hydroxyl beside two trapped electrons, which was searched after that check, is stabler than the cell's lowest H⁺ at the edge in one of them in DD-PBE0 and HISS, and in none in r²SCAN or HSE06. With no bar set, H⁻'s filled level there (at the 50 or so sites where it stood out from the valence band) was on average 27% shallower in HSE06 than a measured state that grows with H but may be OH's, and 3 to 6% deeper in HISS and DD-PBE0. Five of hydrogen's harmonic wavenumbers in crystalline ZnO and In₂O₃ were 5.3% from measured ones in r²SCAN (root mean square, with the stretches' anharmonicity taken out), which just misses our bar of 5%. HSE06's gap of amorphous InGaZnO₄ is 21% under measured ones, and DD-PBE0's and HISS's are 8 to 9% over."], "members": [{"member": "cell 1, site 140", "note": "Its own metals are In3.", "r²SCAN": -1.01, "HSE06": -1.01, "DD-PBE0": -0.7, "HISS": -0.79, "HSE06, relaxed": -0.97}, {"member": "cell 1, site 65", "note": "Its own metals are In2Y.", "r²SCAN": -0.97, "HSE06": -0.88, "DD-PBE0": -0.57, "HISS": -0.6, "HSE06, relaxed": -0.84}, {"member": "cell 2, site 68", "note": "Its own metals are In2Y.", "r²SCAN": -0.72, "HSE06": -0.67, "DD-PBE0": -0.36, "HISS": -0.41, "HSE06, relaxed": -0.64}, {"member": "cell 2, site 88", "note": "Its own metals are In2Y.", "r²SCAN": -1.0, "HSE06": -0.83, "DD-PBE0": -0.53, "HISS": -0.54, "HSE06, relaxed": -0.81}, {"member": "cell 3, site 62", "note": "Its own metals are In3.", "r²SCAN": -0.86, "HSE06": -0.76, "DD-PBE0": -0.46, "HISS": -0.49, "HSE06, relaxed": -0.73}, {"member": "cell 3, site 71", "note": "Its own metals are InY2.", "r²SCAN": -1.19, "HSE06": -1.14, "DD-PBE0": -0.84, "HISS": -0.88, "HSE06, relaxed": -1.12}, {"member": "cell 4, site 79", "note": "Its own metals are In2.", "r²SCAN": -1.01, "HSE06": -0.99, "DD-PBE0": -0.69, "HISS": -0.8, "HSE06, relaxed": -0.98}, {"member": "cell 4, site 81", "note": "Its own metals are In3.", "r²SCAN": -0.44, "HSE06": -0.28, "DD-PBE0": 0.02, "HISS": 0.07, "HSE06, relaxed": -0.24}, {"member": "cell 5, site 119", "note": "Its own metals are In3.", "r²SCAN": -0.75, "HSE06": -0.63, "DD-PBE0": -0.33, "HSE06, relaxed": -0.6}, {"member": "cell 5, site 71", "note": "Its own metals are In2Y.", "r²SCAN": -0.73, "HSE06": -0.6, "DD-PBE0": -0.3, "HISS": -0.3, "HSE06, relaxed": -0.57}, {"member": "cell 6, site 131", "note": "Its own metals are In3.", "r²SCAN": -0.72, "HSE06": -0.59, "HISS": -0.27, "HSE06, relaxed": -0.55}, {"member": "cell 6, site 79", "note": "Its own metals are In2Y2.", "r²SCAN": -0.47, "HSE06": -0.37, "DD-PBE0": -0.07, "HISS": -0.06, "HSE06, relaxed": -0.35}]}, {"quantity": "the formation energy at charge −1, in eV", "methods_and_checks": ["Plane-wave PAW DFT, in periodic amorphous cells of 52 to 72 metal atoms that a learned potential quenched and r²SCAN relaxed. r²SCAN found the structures, and the hybrids are single points there. DD-PBE0 has 1/ε∞ of exact exchange, and HISS is a double range-separated hybrid. \"HSE06, relaxed\" is no single point, but has each structure converged again in HSE06. At each charge DFT relaxed starting structures about the site, and for a full shell that stayed there a learned potential proposed more. The lowest form at the site was taken, which needn't be the lowest in the cell. Where hops were searched, it then settled, step by step, into any lower minimum that it reaches with its electrons kept, either over less than 0.2 eV or, if that minimum is no hop away, by a way no higher than its lowest hop. Values are for the settled form unless they say otherwise. H was searched throughout one sphere, of radius 3.5 Å about an O, so its forms lie at different places. At +1 it's a hydroxyl. At −1 it was searched as H⁻ on metal, and separately as a hydroxyl beside two electrons that metals trap within 4.2 Å of the H, and a level takes the lower of those in each method unless it says otherwise. That second search mostly began by drawing two metals together as the O between them made way, or by making room for a lone pair on any Sn, Sb or Ge. It had no learned potential, hops or settling, so how fast its form arises is unknown, and charge 0 wasn't started from it. A formation energy has the Fermi level at the conduction edge, counts O from ½O₂ and H from ½H₂ at rest, and has Kumagai and Oba's correction for a charge's images. A level (q/q′) is the Fermi level at which those charges tie. Levels are counted from the same method's conduction edge in the perfect cell, with its atoms at rest, so a negative one is in the gap and a positive one in the band. A site that has no such form, as one that traps nothing, has no value. A random sample of defects was repeated, across some tens of amorphous oxides of In or Sn with various other cations. From each method's conduction edge, 136 levels lay on average 0.53 eV higher in r²SCAN than in the RPA with G₀W₀'s edge, and 0.38 higher in HSE06 (20 and 14% of G₀W₀'s gap). DD-PBE0's and HISS's differed from the RPA's by 2 and 4% of it (root mean squares), though their gaps are 19 and 23% wider. None of those was a one-electron level, or that of a hydroxyl's own search. Shallow forms may ionise in a larger cell. Nothing that this method gives for defects in this film has been checked against measurements. Against six measured amorphous oxides with Sn or Mg, HSE06's gaps were on average 31% too narrow, and HISS's and DD-PBE0's 12 and 15% off (root mean squares). What follows is of the same method in oxides of In, Ga and Zn alone. We found no measured thermodynamic level or formation energy of this defect in an amorphous film, so those and their trends with composition are unchecked. r²SCAN and HSE06 make H a shallow donor in crystalline ZnO, In₂O₃ and β-Ga₂O₃, as H or muonium is observed to be, while DD-PBE0 and HISS put its (+1/−1) level 0.3 eV under β-Ga₂O₃'s conduction edge. In dense amorphous InGaZnO₄ each method makes the lowest H⁺ stabler than the lowest H⁻ up to the conduction edge, in all eight cells, and in HSE06 no neutral atom was stable at any of 58 sites, as measured carriers and muons imply. A hydroxyl beside two trapped electrons, which was searched after that check, is stabler than the cell's lowest H⁺ at the edge in one of them in DD-PBE0 and HISS, and in none in r²SCAN or HSE06. With no bar set, H⁻'s filled level there (at the 50 or so sites where it stood out from the valence band) was on average 27% shallower in HSE06 than a measured state that grows with H but may be OH's, and 3 to 6% deeper in HISS and DD-PBE0. Five of hydrogen's harmonic wavenumbers in crystalline ZnO and In₂O₃ were 5.3% from measured ones in r²SCAN (root mean square, with the stretches' anharmonicity taken out), which just misses our bar of 5%. HSE06's gap of amorphous InGaZnO₄ is 21% under measured ones, and DD-PBE0's and HISS's are 8 to 9% over."], "members": [{"member": "cell 1, site 140", "r²SCAN": 0.41, "HSE06": 0.32, "DD-PBE0": 0.02, "HISS": 0.22, "HSE06, relaxed": 0.27}, {"member": "cell 1, site 65", "r²SCAN": 0.41, "HSE06": 0.24, "DD-PBE0": -0.07, "HISS": 0.08, "HSE06, relaxed": 0.18}, {"member": "cell 2, site 68", "r²SCAN": 0.83, "HSE06": 0.7, "HISS": 0.55, "HSE06, relaxed": 0.65}, {"member": "cell 2, site 88", "note": "Its trapped form is shallow in r²SCAN.", "r²SCAN": 0.73, "HSE06": 0.5, "DD-PBE0": 0.2, "HISS": 0.15, "HSE06, relaxed": 0.43}, {"member": "cell 3, site 62", "note": "Its trapped form is shallow in r²SCAN.", "r²SCAN": 0.51, "HSE06": 0.44, "DD-PBE0": 0.14}, {"member": "cell 3, site 71", "note": "Its trapped form is shallow in r²SCAN.", "r²SCAN": 0.38, "HSE06": 0.4, "DD-PBE0": 0.11, "HISS": 0.42, "HSE06, relaxed": 0.36}, {"member": "cell 4, site 79", "r²SCAN": 0.45, "HSE06": 0.25, "DD-PBE0": -0.05, "HISS": 0.09, "HSE06, relaxed": 0.19}, {"member": "cell 4, site 81", "note": "Its trapped form is shallow in r²SCAN.", "r²SCAN": 0.66, "HSE06": 0.52, "DD-PBE0": 0.22, "HISS": 0.36, "HSE06, relaxed": 0.46}, {"member": "cell 5, site 119", "r²SCAN": 0.78, "HSE06": 0.6, "HISS": 0.36, "HSE06, relaxed": 0.57}, {"member": "cell 5, site 71", "note": "Its trapped form is shallow in r²SCAN.", "r²SCAN": 0.84, "HSE06": 0.52, "DD-PBE0": 0.22, "HISS": 0.17, "HSE06, relaxed": 0.48}, {"member": "cell 6, site 131", "note": "Its trapped form is shallow in r²SCAN.", "r²SCAN": 1.62, "HSE06": 1.43, "DD-PBE0": 1.13, "HISS": 1.26, "HSE06, relaxed": 1.39}, {"member": "cell 6, site 79", "r²SCAN": 0.44, "HSE06": 0.35, "DD-PBE0": 0.03, "HISS": -0.09, "HSE06, relaxed": 0.32}]}, {"quantity": "the level (+1/−1) from the conduction edge with H⁻ alone at −1, in eV", "methods_and_checks": ["Plane-wave PAW DFT, in periodic amorphous cells of 52 to 72 metal atoms that a learned potential quenched and r²SCAN relaxed. r²SCAN found the structures, and the hybrids are single points there. DD-PBE0 has 1/ε∞ of exact exchange, and HISS is a double range-separated hybrid. \"HSE06, relaxed\" is no single point, but has each structure converged again in HSE06. At each charge DFT relaxed starting structures about the site, and for a full shell that stayed there a learned potential proposed more. The lowest form at the site was taken, which needn't be the lowest in the cell. Where hops were searched, it then settled, step by step, into any lower minimum that it reaches with its electrons kept, either over less than 0.2 eV or, if that minimum is no hop away, by a way no higher than its lowest hop. Values are for the settled form unless they say otherwise. H was searched throughout one sphere, of radius 3.5 Å about an O, so its forms lie at different places. At +1 it's a hydroxyl. At −1 it was searched as H⁻ on metal, and separately as a hydroxyl beside two electrons that metals trap within 4.2 Å of the H, and a level takes the lower of those in each method unless it says otherwise. That second search mostly began by drawing two metals together as the O between them made way, or by making room for a lone pair on any Sn, Sb or Ge. It had no learned potential, hops or settling, so how fast its form arises is unknown, and charge 0 wasn't started from it. A formation energy has the Fermi level at the conduction edge, counts O from ½O₂ and H from ½H₂ at rest, and has Kumagai and Oba's correction for a charge's images. A level (q/q′) is the Fermi level at which those charges tie. Levels are counted from the same method's conduction edge in the perfect cell, with its atoms at rest, so a negative one is in the gap and a positive one in the band. A site that has no such form, as one that traps nothing, has no value. A random sample of defects was repeated, across some tens of amorphous oxides of In or Sn with various other cations. From each method's conduction edge, 136 levels lay on average 0.53 eV higher in r²SCAN than in the RPA with G₀W₀'s edge, and 0.38 higher in HSE06 (20 and 14% of G₀W₀'s gap). DD-PBE0's and HISS's differed from the RPA's by 2 and 4% of it (root mean squares), though their gaps are 19 and 23% wider. None of those was a one-electron level, or that of a hydroxyl's own search. Shallow forms may ionise in a larger cell. Nothing that this method gives for defects in this film has been checked against measurements. Against six measured amorphous oxides with Sn or Mg, HSE06's gaps were on average 31% too narrow, and HISS's and DD-PBE0's 12 and 15% off (root mean squares). What follows is of the same method in oxides of In, Ga and Zn alone. We found no measured thermodynamic level or formation energy of this defect in an amorphous film, so those and their trends with composition are unchecked. r²SCAN and HSE06 make H a shallow donor in crystalline ZnO, In₂O₃ and β-Ga₂O₃, as H or muonium is observed to be, while DD-PBE0 and HISS put its (+1/−1) level 0.3 eV under β-Ga₂O₃'s conduction edge. In dense amorphous InGaZnO₄ each method makes the lowest H⁺ stabler than the lowest H⁻ up to the conduction edge, in all eight cells, and in HSE06 no neutral atom was stable at any of 58 sites, as measured carriers and muons imply. A hydroxyl beside two trapped electrons, which was searched after that check, is stabler than the cell's lowest H⁺ at the edge in one of them in DD-PBE0 and HISS, and in none in r²SCAN or HSE06. With no bar set, H⁻'s filled level there (at the 50 or so sites where it stood out from the valence band) was on average 27% shallower in HSE06 than a measured state that grows with H but may be OH's, and 3 to 6% deeper in HISS and DD-PBE0. Five of hydrogen's harmonic wavenumbers in crystalline ZnO and In₂O₃ were 5.3% from measured ones in r²SCAN (root mean square, with the stretches' anharmonicity taken out), which just misses our bar of 5%. HSE06's gap of amorphous InGaZnO₄ is 21% under measured ones, and DD-PBE0's and HISS's are 8 to 9% over."], "members": [{"member": "cell 1, site 140", "r²SCAN": 1.13, "HSE06": 1.07, "DD-PBE0": 0.76, "HISS": 0.8, "HSE06, relaxed": 1.03}, {"member": "cell 1, site 65", "r²SCAN": 1.1, "HSE06": 1.01, "DD-PBE0": 0.7, "HISS": 0.69, "HSE06, relaxed": 0.96}, {"member": "cell 2, site 68", "r²SCAN": 0.96, "HSE06": 0.85, "DD-PBE0": 0.54, "HISS": 0.51, "HSE06, relaxed": 0.82}, {"member": "cell 2, site 88", "r²SCAN": 0.88, "HSE06": 0.72, "DD-PBE0": 0.41, "HISS": 0.35, "HSE06, relaxed": 0.68}, {"member": "cell 3, site 62", "r²SCAN": 1.12, "HSE06": 1.04, "DD-PBE0": 0.74, "HISS": 0.77, "HSE06, relaxed": 1.0}, {"member": "cell 3, site 71", "r²SCAN": 1.32, "HSE06": 1.3, "DD-PBE0": 0.99, "HISS": 1.06, "HSE06, relaxed": 1.27}, {"member": "cell 4, site 79", "r²SCAN": 1.28, "HSE06": 1.22, "DD-PBE0": 0.91, "HISS": 0.94, "HSE06, relaxed": 1.19}, {"member": "cell 4, site 81", "r²SCAN": 0.75, "HSE06": 0.68, "DD-PBE0": 0.37, "HISS": 0.36, "HSE06, relaxed": 0.64}, {"member": "cell 5, site 119", "r²SCAN": 0.89, "HSE06": 0.79, "DD-PBE0": 0.49, "HISS": 0.48, "HSE06, relaxed": 0.77}, {"member": "cell 5, site 71", "r²SCAN": 1.02, "HSE06": 0.92, "DD-PBE0": 0.62, "HISS": 0.62, "HSE06, relaxed": 0.88}, {"member": "cell 6, site 131", "r²SCAN": 1.2, "HSE06": 1.09, "DD-PBE0": 0.79, "HISS": 0.79, "HSE06, relaxed": 1.05}, {"member": "cell 6, site 79", "r²SCAN": 0.46, "HSE06": 0.36, "DD-PBE0": 0.05, "HISS": -0.01, "HSE06, relaxed": 0.33}], "agreement": {"margin": 0.05, "all methods": {"on_each_member's_sign": {"agree": 11, "disagree": 0, "too_close_to_tell": 1}, "on_each_pair's_order": {"agree": 57, "disagree": 0, "too_close_to_tell": 9}}, "HSE06 against r²SCAN": {"on_each_member's_sign": {"agree": 12, "disagree": 0}, "on_each_pair's_order": {"agree": 58, "disagree": 0, "too_close_to_tell": 8}, "mean_difference": -0.0883, "mean_absolute_difference_as_percent_of_the_mean_size": 8.8, "mean_absolute_difference_in_changes_between_members_as_percent_of_their_mean_size": 14.0}, "DD-PBE0 against r²SCAN": {"on_each_member's_sign": {"agree": 11, "disagree": 0, "too_close_to_tell": 1}, "on_each_pair's_order": {"agree": 57, "disagree": 0, "too_close_to_tell": 9}, "mean_difference": -0.395, "mean_absolute_difference_as_percent_of_the_mean_size": 39.1, "mean_absolute_difference_in_changes_between_members_as_percent_of_their_mean_size": 13.6}, "HISS against r²SCAN": {"on_each_member's_sign": {"agree": 11, "disagree": 0, "too_close_to_tell": 1}, "on_each_pair's_order": {"agree": 57, "disagree": 0, "too_close_to_tell": 9}, "mean_difference": -0.396, "mean_absolute_difference_as_percent_of_the_mean_size": 39.2, "mean_absolute_difference_in_changes_between_members_as_percent_of_their_mean_size": 29.5}, "HSE06, relaxed against r²SCAN": {"on_each_member's_sign": {"agree": 12, "disagree": 0}, "on_each_pair's_order": {"agree": 57, "disagree": 0, "too_close_to_tell": 9}, "mean_difference": -0.124, "mean_absolute_difference_as_percent_of_the_mean_size": 12.3, "mean_absolute_difference_in_changes_between_members_as_percent_of_their_mean_size": 14.8}}}, {"quantity": "the formation energy at charge −1 with H⁻ alone, in eV", "methods_and_checks": ["Plane-wave PAW DFT, in periodic amorphous cells of 52 to 72 metal atoms that a learned potential quenched and r²SCAN relaxed. r²SCAN found the structures, and the hybrids are single points there. DD-PBE0 has 1/ε∞ of exact exchange, and HISS is a double range-separated hybrid. \"HSE06, relaxed\" is no single point, but has each structure converged again in HSE06. At each charge DFT relaxed starting structures about the site, and for a full shell that stayed there a learned potential proposed more. The lowest form at the site was taken, which needn't be the lowest in the cell. Where hops were searched, it then settled, step by step, into any lower minimum that it reaches with its electrons kept, either over less than 0.2 eV or, if that minimum is no hop away, by a way no higher than its lowest hop. Values are for the settled form unless they say otherwise. H was searched throughout one sphere, of radius 3.5 Å about an O, so its forms lie at different places. At +1 it's a hydroxyl. At −1 it was searched as H⁻ on metal, and separately as a hydroxyl beside two electrons that metals trap within 4.2 Å of the H, and a level takes the lower of those in each method unless it says otherwise. That second search mostly began by drawing two metals together as the O between them made way, or by making room for a lone pair on any Sn, Sb or Ge. It had no learned potential, hops or settling, so how fast its form arises is unknown, and charge 0 wasn't started from it. A formation energy has the Fermi level at the conduction edge, counts O from ½O₂ and H from ½H₂ at rest, and has Kumagai and Oba's correction for a charge's images. A level (q/q′) is the Fermi level at which those charges tie. Levels are counted from the same method's conduction edge in the perfect cell, with its atoms at rest, so a negative one is in the gap and a positive one in the band. A site that has no such form, as one that traps nothing, has no value. A random sample of defects was repeated, across some tens of amorphous oxides of In or Sn with various other cations. From each method's conduction edge, 136 levels lay on average 0.53 eV higher in r²SCAN than in the RPA with G₀W₀'s edge, and 0.38 higher in HSE06 (20 and 14% of G₀W₀'s gap). DD-PBE0's and HISS's differed from the RPA's by 2 and 4% of it (root mean squares), though their gaps are 19 and 23% wider. None of those was a one-electron level, or that of a hydroxyl's own search. Shallow forms may ionise in a larger cell. Nothing that this method gives for defects in this film has been checked against measurements. Against six measured amorphous oxides with Sn or Mg, HSE06's gaps were on average 31% too narrow, and HISS's and DD-PBE0's 12 and 15% off (root mean squares). What follows is of the same method in oxides of In, Ga and Zn alone. We found no measured thermodynamic level or formation energy of this defect in an amorphous film, so those and their trends with composition are unchecked. r²SCAN and HSE06 make H a shallow donor in crystalline ZnO, In₂O₃ and β-Ga₂O₃, as H or muonium is observed to be, while DD-PBE0 and HISS put its (+1/−1) level 0.3 eV under β-Ga₂O₃'s conduction edge. In dense amorphous InGaZnO₄ each method makes the lowest H⁺ stabler than the lowest H⁻ up to the conduction edge, in all eight cells, and in HSE06 no neutral atom was stable at any of 58 sites, as measured carriers and muons imply. A hydroxyl beside two trapped electrons, which was searched after that check, is stabler than the cell's lowest H⁺ at the edge in one of them in DD-PBE0 and HISS, and in none in r²SCAN or HSE06. With no bar set, H⁻'s filled level there (at the 50 or so sites where it stood out from the valence band) was on average 27% shallower in HSE06 than a measured state that grows with H but may be OH's, and 3 to 6% deeper in HISS and DD-PBE0. Five of hydrogen's harmonic wavenumbers in crystalline ZnO and In₂O₃ were 5.3% from measured ones in r²SCAN (root mean square, with the stretches' anharmonicity taken out), which just misses our bar of 5%. HSE06's gap of amorphous InGaZnO₄ is 21% under measured ones, and DD-PBE0's and HISS's are 8 to 9% over."], "members": [{"member": "cell 1, site 140", "note": "Its own metals are In2.", "r²SCAN": 1.25, "HSE06": 1.14, "DD-PBE0": 0.83, "HISS": 0.81, "HSE06, relaxed": 1.09}, {"member": "cell 1, site 65", "note": "Its own metals are In2.", "r²SCAN": 1.22, "HSE06": 1.14, "DD-PBE0": 0.83, "HISS": 0.79, "HSE06, relaxed": 1.08}, {"member": "cell 2, site 68", "note": "Its own metals are In2.", "r²SCAN": 1.19, "HSE06": 1.03, "DD-PBE0": 0.72, "HISS": 0.61, "HSE06, relaxed": 1.0}, {"member": "cell 2, site 88", "note": "Its own metals are In.", "r²SCAN": 0.77, "HSE06": 0.61, "HISS": 0.15, "HSE06, relaxed": 0.55}, {"member": "cell 3, site 62", "note": "Its own metals are In3.", "r²SCAN": 1.39, "HSE06": 1.32, "DD-PBE0": 1.01, "HISS": 1.06, "HSE06, relaxed": 1.28}, {"member": "cell 3, site 71", "note": "Its own metals are In2Y.", "r²SCAN": 1.44, "HSE06": 1.45, "DD-PBE0": 1.14, "HISS": 1.23, "HSE06, relaxed": 1.42}, {"member": "cell 4, site 79", "note": "Its own metals are In2.", "r²SCAN": 1.56, "HSE06": 1.44, "DD-PBE0": 1.13, "HISS": 1.09, "HSE06, relaxed": 1.4}, {"member": "cell 4, site 81", "note": "Its own metals are In2.", "r²SCAN": 1.06, "HSE06": 1.07, "DD-PBE0": 0.75, "HISS": 0.8, "HSE06, relaxed": 1.04}, {"member": "cell 5, site 119", "note": "Its own metals are In2Y.", "r²SCAN": 1.03, "HSE06": 0.96, "DD-PBE0": 0.65, "HISS": 0.65, "HSE06, relaxed": 0.93}, {"member": "cell 5, site 71", "note": "Its own metals are In2.", "r²SCAN": 1.32, "HSE06": 1.24, "DD-PBE0": 0.93, "HISS": 0.95, "HSE06, relaxed": 1.19}, {"member": "cell 6, site 131", "note": "Its own metals are In2.", "r²SCAN": 1.67, "HSE06": 1.6, "DD-PBE0": 1.29, "HISS": 1.3, "HSE06, relaxed": 1.55}, {"member": "cell 6, site 79", "note": "Its own metals are InY.", "r²SCAN": 0.44, "HSE06": 0.35, "DD-PBE0": 0.03, "HISS": -0.09, "HSE06, relaxed": 0.32}]}, {"quantity": "the energy at charge −1 of the hydroxyl beside trapped electrons, over H⁻'s, in eV", "methods_and_checks": ["Plane-wave PAW DFT, in periodic amorphous cells of 52 to 72 metal atoms that a learned potential quenched and r²SCAN relaxed. r²SCAN found the structures, and the hybrids are single points there. DD-PBE0 has 1/ε∞ of exact exchange, and HISS is a double range-separated hybrid. \"HSE06, relaxed\" is no single point, but has each structure converged again in HSE06. At each charge DFT relaxed starting structures about the site, and for a full shell that stayed there a learned potential proposed more. The lowest form at the site was taken, which needn't be the lowest in the cell. Where hops were searched, it then settled, step by step, into any lower minimum that it reaches with its electrons kept, either over less than 0.2 eV or, if that minimum is no hop away, by a way no higher than its lowest hop. Values are for the settled form unless they say otherwise. H was searched throughout one sphere, of radius 3.5 Å about an O, so its forms lie at different places. At +1 it's a hydroxyl. At −1 it was searched as H⁻ on metal, and separately as a hydroxyl beside two electrons that metals trap within 4.2 Å of the H, and a level takes the lower of those in each method unless it says otherwise. That second search mostly began by drawing two metals together as the O between them made way, or by making room for a lone pair on any Sn, Sb or Ge. It had no learned potential, hops or settling, so how fast its form arises is unknown, and charge 0 wasn't started from it. A formation energy has the Fermi level at the conduction edge, counts O from ½O₂ and H from ½H₂ at rest, and has Kumagai and Oba's correction for a charge's images. A level (q/q′) is the Fermi level at which those charges tie. Levels are counted from the same method's conduction edge in the perfect cell, with its atoms at rest, so a negative one is in the gap and a positive one in the band. A site that has no such form, as one that traps nothing, has no value. A random sample of defects was repeated, across some tens of amorphous oxides of In or Sn with various other cations. From each method's conduction edge, 136 levels lay on average 0.53 eV higher in r²SCAN than in the RPA with G₀W₀'s edge, and 0.38 higher in HSE06 (20 and 14% of G₀W₀'s gap). DD-PBE0's and HISS's differed from the RPA's by 2 and 4% of it (root mean squares), though their gaps are 19 and 23% wider. None of those was a one-electron level, or that of a hydroxyl's own search. Shallow forms may ionise in a larger cell. Nothing that this method gives for defects in this film has been checked against measurements. Against six measured amorphous oxides with Sn or Mg, HSE06's gaps were on average 31% too narrow, and HISS's and DD-PBE0's 12 and 15% off (root mean squares). What follows is of the same method in oxides of In, Ga and Zn alone. We found no measured thermodynamic level or formation energy of this defect in an amorphous film, so those and their trends with composition are unchecked. r²SCAN and HSE06 make H a shallow donor in crystalline ZnO, In₂O₃ and β-Ga₂O₃, as H or muonium is observed to be, while DD-PBE0 and HISS put its (+1/−1) level 0.3 eV under β-Ga₂O₃'s conduction edge. In dense amorphous InGaZnO₄ each method makes the lowest H⁺ stabler than the lowest H⁻ up to the conduction edge, in all eight cells, and in HSE06 no neutral atom was stable at any of 58 sites, as measured carriers and muons imply. A hydroxyl beside two trapped electrons, which was searched after that check, is stabler than the cell's lowest H⁺ at the edge in one of them in DD-PBE0 and HISS, and in none in r²SCAN or HSE06. With no bar set, H⁻'s filled level there (at the 50 or so sites where it stood out from the valence band) was on average 27% shallower in HSE06 than a measured state that grows with H but may be OH's, and 3 to 6% deeper in HISS and DD-PBE0. Five of hydrogen's harmonic wavenumbers in crystalline ZnO and In₂O₃ were 5.3% from measured ones in r²SCAN (root mean square, with the stretches' anharmonicity taken out), which just misses our bar of 5%. HSE06's gap of amorphous InGaZnO₄ is 21% under measured ones, and DD-PBE0's and HISS's are 8 to 9% over."], "members": [{"member": "cell 1, site 140", "r²SCAN": -0.84, "HSE06": -0.82, "DD-PBE0": -0.81, "HISS": -0.59, "HSE06, relaxed": -0.82}, {"member": "cell 1, site 65", "r²SCAN": -0.81, "HSE06": -0.9, "DD-PBE0": -0.9, "HISS": -0.71, "HSE06, relaxed": -0.9}, {"member": "cell 2, site 68", "r²SCAN": -0.36, "HSE06": -0.33, "DD-PBE0": -0.33, "HISS": -0.06}, {"member": "cell 2, site 88", "note": "Its trapped form is shallow in r²SCAN.", "r²SCAN": -0.04, "HSE06": -0.1, "DD-PBE0": -0.09, "HISS": 0.09, "HSE06, relaxed": -0.12}, {"member": "cell 3, site 62", "note": "Its trapped form is shallow in r²SCAN.", "r²SCAN": -0.87, "HSE06": -0.88, "DD-PBE0": -0.87, "HISS": -0.67, "HSE06, relaxed": -0.89}, {"member": "cell 3, site 71", "note": "Its trapped form is shallow in r²SCAN.", "r²SCAN": -1.06, "HSE06": -1.05, "DD-PBE0": -1.03, "HISS": -0.82, "HSE06, relaxed": -1.06}, {"member": "cell 4, site 79", "r²SCAN": -1.11, "HSE06": -1.19, "DD-PBE0": -1.18, "HISS": -1.0, "HSE06, relaxed": -1.22}, {"member": "cell 4, site 81", "note": "Its trapped form is shallow in r²SCAN.", "r²SCAN": -0.4, "HSE06": -0.55, "DD-PBE0": -0.53, "HISS": -0.44, "HSE06, relaxed": -0.58}, {"member": "cell 5, site 119", "r²SCAN": -0.26, "HSE06": -0.36, "DD-PBE0": -0.36, "HSE06, relaxed": -0.36}, {"member": "cell 5, site 71", "note": "Its trapped form is shallow in r²SCAN.", "r²SCAN": -0.47, "HSE06": -0.72, "DD-PBE0": -0.71, "HISS": -0.78, "HSE06, relaxed": -0.7}, {"member": "cell 6, site 131", "note": "Its trapped form is shallow in r²SCAN.", "r²SCAN": -0.05, "HSE06": -0.16, "DD-PBE0": -0.15, "HISS": -0.04, "HSE06, relaxed": -0.16}, {"member": "cell 6, site 79", "r²SCAN": 0.48, "HSE06": 0.28, "DD-PBE0": 0.3}]}, {"quantity": "the barrier of the lowest hop found at charge +1 (the proton moves to another O), in eV"}, {"quantity": "the barrier of the lowest hop found at charge −1 (H moves among the metals), in eV"}, {"quantity": "the barrier of the lowest hop found at charge −1 (from H on metal to a hydroxyl), in eV"}]}